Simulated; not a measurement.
{"formula": "SrHgTc2O8", "space_group": "P-3m1", "property": "band gap", "method": {"name": "HSE06, without phonons or spin–orbit coupling, but for the values that name the coupling", "program": "dft", "known_error": "In our tests on 25 oxides of early transition metals to which it gave 2 to 4 eV, HSE06 missed the measured gap, mostly an edge of absorption, by 0.4 eV on average, and was usually too wide."}, "notes": ["The change that spin–orbit coupling makes to the gap is from HSE06 made self-consistent with it."], "caution": "The crystal's structure or ground state is in some doubt; see the notes after the results.", "structure": {"cell": {"a": 6.437, "c": 7.215}, "sites": [["Sr", "1a", 0, 0, 0], ["Hg", "1b", 0, 0, 0.5], ["Tc", "2d", "1/3", "2/3", 0.2623], ["O", "2d", "1/3", "2/3", 0.4967], ["O", "6i", 0.1879, 0.8121, 0.1829]], "relaxed_in": "r²SCAN+rVV10", "starting_structure": "a calculated one from the Alexandria database"}, "values": {"band_gap_eV": 2.37, "gap_type": "direct", "valence_top_at": "A", "conduction_bottom_at": "A", "least_direct_gap_eV": 2.37, "band_gap_with_spin_orbit_eV": 2.38, "least_direct_gap_with_spin_orbit_eV": 2.38}, "ground_state": {"method": "r²SCAN+rVV10", "program": "dft", "energy_above_hull_meV_per_atom": 84, "band_gap_eV": 1.94, "band_gap_with_spin_orbit_eV": 1.94, "magnetic_order": "none"}, "notes_on_the_results": {"notes": ["The remaining notes are on the crystal's structure and ground state.", "The crystal's relaxation began in space group C2/m with 12 atoms in the primitive cell, and ended within 0.03 Å of the higher symmetry of space group P-3m1.", "The crystal's strongest bonds, judged by their lengths, formed layers before its relaxation, and now form a three-dimensional network."]}, "run_times": {"this_property": ["HSE06 single point with band energies (12 atoms, 36 k-points, bands at 4 k-points): 20 s on 16 vCPUs (Intel Xeon).", "HSE06 single point (12 atoms, 18 k-points): 7 s on 16 vCPUs (Intel Xeon).", "HSE06+SOC single point (12 atoms, 18 k-points): 64 s on 16 vCPUs (Intel Xeon).", "Together these used 24 vCPU-minutes."]}}